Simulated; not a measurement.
{"formula": "Mg4Ir2SnSi", "space_group": "P-6m2", "property": "plasma frequency and Fermi velocity", "method": {"name": "r²SCAN", "program": "The DFT code and BoltzTraP2 26.3.1", "known_error": "In our tests on 28 metals, its plasma frequencies missed the measured ones by 13% in the median and were mostly too high, most of all in the magnets Fe and FeSn, at 1.7 and 2.6 times the measured."}, "notes": ["BoltzTraP2 interpolated the bands from 728 irreducible k-points. The sums over the Fermi surface are at 300 K, without spin–orbit coupling. The plasma frequency is Drude's, unscreened. All electrons are taken to have one mean free path λ, which isn't calculated. Correlations that make electrons heavier are left out."], "structure": {"cell": {"a": 4.368, "c": 8.705}, "sites": [["Mg", "2g", 0, 0, 0.335], ["Mg", "2h", "1/3", "2/3", 0.1761], ["Ir", "1a", 0, 0, 0], ["Ir", "1d", "1/3", "2/3", 0.5], ["Sn", "1e", "2/3", "1/3", 0], ["Si", "1f", "2/3", "1/3", 0.5]], "relaxed_in": "r²SCAN", "starting_structure": "a calculated one from the Open Quantum Materials Database"}, "values": {"plasma_frequency_eV": 4.99, "rms_fermi_velocity_1e5_m_per_s": 7.71, "resistivity_times_mean_free_path_1e-16_ohm_m2": 17.2, "lowest_plasma_frequency_eV": 1.64, "highest_plasma_frequency_eV": 6.0, "resistivity_times_mean_free_path_along_best_axis_1e-16_ohm_m2": 12.4, "resistivity_times_mean_free_path_along_worst_axis_1e-16_ohm_m2": 73.8}, "ground_state": {"method": "r²SCAN", "program": "dft", "energy_above_hull_meV_per_atom": 64, "magnetic_order": "none"}, "notes_on_the_results": {"notes": ["The plasma frequency is 6.00 eV in the ab plane and 1.64 along c, with a root mean square of 4.99. On their own k-mesh, these sums have 0.29 states per eV and atom at the Fermi level.", "The resistivity times λ is 12.4 × 10⁻¹⁶ Ω m² in the ab plane and 73.8 along c, with a harmonic mean of 17.2."]}, "run_times": {"this_property": ["r²SCAN single point with band energies, 2 runs (8 atoms, 405 k-points): 16 s (bands at 64 k-points) and 28 s (bands at 135 k-points) on 4 vCPUs (AMD EPYC).", "r²SCAN single point with band energies, 5 runs (8 atoms, 405 k-points): from 9 s (bands at 288 k-points) to 20 s (bands at 728 k-points) on 16 vCPUs (AMD EPYC), summing to 79 s.", "BoltzTraP2, band interpolation and Boltzmann transport, 4 runs (8 atoms, 4 bands): from 9 s (64 irreducible k-points) to 12 s (728 irreducible k-points) on 4 vCPUs (AMD EPYC), summing to 40 s.", "Together these used 27 vCPU-minutes."]}}